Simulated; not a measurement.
{"formula": "FeP2", "space_group": "Pnnm", "property": "point defect", "of": {"defect": "Si on P's site"}, "method": {"name": "DD-RSH-CAM supercell at one k-point, with the atoms held where r²SCAN left them after a search in PBEsol, and corrected for its size", "program": "VASP 6.6.1, with our DFT code for the band gap and the permittivities, and pydefect 0.10.1 for the correction", "known_error": "Four deep acceptors' levels were 0.4 to 1.2 eV deeper than measured."}, "notes": ["Charges from +1 to −1 were calculated, in a supercell of 72 atoms whose images lie 9.9 Å apart. There, at one mean-value k-point, away from Γ, VASP relaxed nine defect structures with PBEsol, and then, with r²SCAN, the best at each charge that the defect held. A relaxation stops, often at its first step in the second functional, once it is predicted to gain under 4 meV more in the first or 8 meV in the second, and that gain is counted. One that runs out of steps may have up to 50 meV left. The size correction (after Kumagai and Oba) uses a static permittivity of 27 to 37 by axis.", "VASP then ran DD-RSH-CAM on four of the defect's structures and on the perfect cell, with the atoms held. Those are the states that were stable in r²SCAN or might become so, and the hybrid hasn't tested any other charge. The valence-band top is the perfect cell's highest level, moved by r²SCAN's step from its k-point to the true top, and the gap of 1.6 eV is DD-RSH-CAM's by our DFT code. DD-RSH-CAM's share of exact exchange falls from 100% at short range to 5% at long range, which is the inverse of the crystal's electronic permittivity, and is half way between at 0.3 Å. Where a band edge is made of d levels whose shell isn't full, DD-RSH-CAM's gap can be far too wide: by 1 to 3 eV in the monoxides from MnO to NiO (Liu et al., 2020, J. Phys.: Condens. Matter 32, 015502). In our tests it is 0.7 eV too wide in TiO₂, whose shell is empty, and in LiCoO₂, whose cobalt has no moment, it is 6.5 eV where HSE06 gives 4.2."], "caution": "Some of these results are doubtful; see the notes after them.", "structure": {"cell": {"a": 4.928, "b": 5.633, "c": 2.718}, "sites": [["Fe", "2a", 0, 0, 0], ["P", "4g", 0.1713, 0.3692, 0]], "relaxed_in": "r²SCAN", "starting_structure": "a calculated one from the Materials Project"}, "values": {"host_band_gap_eV": 1.64, "stable_charges": null, "transition_levels": null}, "ground_state": {"method": "r²SCAN", "program": "our DFT code", "energy_above_hull_meV_per_atom": 0, "magnetic_order": "none"}, "notes_on_the_results": {"notes": ["The defect seems to be neutral at every Fermi level, with no level found in the gap. No positive state was found to be stable in the gap. No negative state was found to be stable in the gap.", "Counting from the valence-band top, the study from r²SCAN's energies, in HSE06's gap of 1.6 eV, has (+1/0) at 0.41 eV; (0/−1) at 0.69 eV. That puts (+1/0) 1.16 eV and (0/−1) 0.88 eV below HSE06's conduction-band bottom.", "At a charge of 0, with one unpaired electron, it has 3 Fe at 2.29 Å and 3 P at 2.30 to 2.68 Å, where P had 3 Fe at 2.24 Å and 3 P at 2.24 to 2.72 Å.", "At a charge of 0, DD-RSH-CAM leaves a force of 1.9 eV/Å, net of any in the perfect cell, on an atom, so that state might gain up to some tenths of an eV by relaxing.", "At a charge of 0 the host's own atoms have taken moments in the hybrid, which the runs without spin lack. That can make it far too stable, so these levels and energies can't be trusted. Not every starting structure settled in the search for a distortion that traps a hole at a charge of −1, so a lower state at a charge of 0 may have been missed.", "In our runs such a defect very seldom keeps an odd electron at every Fermi level, so another stable charge and its level may well have been missed. Only the nearest neighbours are listed, so longer bonds may be left out.", "The remaining notes are on the crystal's structure and ground state.", "At its size, the gap in r²SCAN is typically 20 to 40% too narrow, by our tests, and can be under half the real one."]}, "run_times": {"this_property": ["Our DFT code, r²SCAN DFPT permittivity and Born charges with their ground state (6 atoms, 320 k-points, further k-points of its own for the field's response): 16 s on 16 vCPUs (AMD EPYC).", "Our DFT code, RPA@r²SCAN dielectric matrix at one q-point with its ground state (6 atoms, 8 k-points, 677 empty bands, 150 eV screening cutoff): 9 s on 4 vCPUs (AMD EPYC).", "Our DFT code, DD-RSH-CAM single point (6 atoms, 250 k-points): 29 s on 16 vCPUs (AMD EPYC).", "Our DFT code, DD-RSH-CAM's screened stand-in single point with band energies, 2 runs (6 atoms, 250 k-points): 42 s (bands at 1 k-point) and 67 s (bands at 5 k-points) on 16 vCPUs (AMD EPYC).", "Our DFT code, r²SCAN single point (6 atoms, 108 k-points): 5 s on 4 vCPUs (AMD EPYC).", "Our DFT code, HSE06 single point with band energies (6 atoms, 250 k-points, bands at 5 k-points): 66 s on 16 vCPUs (AMD EPYC).", "Our DFT code, r²SCAN single point with band energies (6 atoms, 270 k-points, bands at 4 k-points): 5 s on 4 vCPUs (AMD EPYC).", "Our DFT code, r²SCAN DFPT Γ-point phonons, permittivity and Born charges with their ground state (6 atoms, 320 k-points, further k-points of its own for the field's response): 24 s on 16 vCPUs (AMD EPYC).", "pydefect, finite-size charge corrections, 21 runs: 1 to 3 s each on 4 vCPUs (AMD EPYC), summing to 48 s.", "Its runs, timed or not, include those on the perfect crystal, and the semilocal search for the defect's structures."]}}